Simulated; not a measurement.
{"formula": "Ce2Sn5", "space_group": "Cmmm", "property": "Bader charges", "method": {"name": "r²SCAN, with Bader's analysis of the density", "program": "our DFT code", "known_error": "In our tests on over 100 crystals, our DFT code's and VASP's mean charges of an element differed by 0.01 e in the median, and by about 0.3 e at most, in perchlorates, where our DFT code's match a calculation with all the electrons."}, "notes": ["Sites are numbered by element in the order of the structure's list, and are given only where an element's atoms differ by 0.05 e or more.", "A Bader charge is not an oxidation state: in a salt it's usually smaller, and in an alloy it also counts how the atoms share the space.", "Our own script averages the atoms' charges, and gives any maximum of the density on a bond between two like atoms of a non-metal or metalloid to those atoms.", "Electrons between the atoms, as in an electride, count as an atom's unless the density has a maximum there.", "The values leave out spin–orbit coupling.", "The remaining notes are on the crystal's structure and ground state.", "r²SCAN leaves the 4f electron of trivalent Ce at the Fermi level, which can make an insulator a metal. A partly filled 4f shell has several states in r²SCAN, and a calculation can end in one that is up to 0.1 eV per atom above the lowest.", "r²SCAN can give a metal moments that are too large, or that the real one lacks, and can choose the wrong order."], "caution": "The crystal's structure or ground state is in some doubt; see the notes after the results.", "values": {"mean_charges_e": {"Ce": 1.31, "Sn": -0.52}, "charges_of_unlike_sites_e": {"Sn1": -0.45, "Sn2": -0.46, "Sn3": -0.46, "Sn4": -0.41, "Sn5": -0.81, "Sn6": -0.48}, "mean_basin_volumes_Å3": {"Ce": 22.5, "Sn": 29.2}}, "structure": {"cell": {"a": 4.575, "b": 35.619, "c": 4.689}, "sites": [["Ce", "4i", 0, 0.2983, 0], ["Ce", "4i", 0, 0.4322, 0], ["Sn", "2a", 0, 0, 0], ["Sn", "2c", 0.5, 0, 0.5], ["Sn", "4i", 0, 0.1361, 0], ["Sn", "4j", 0, 0.0712, 0.5], ["Sn", "4j", 0, 0.2224, 0.5], ["Sn", "4j", 0, 0.363, 0.5]], "relaxed_in": "r²SCAN", "starting_structure": "a calculated one from the Materials Project"}, "ground_state": {"method": "r²SCAN", "program": "our DFT code", "energy_above_hull_meV_per_atom": 0, "magnetic_order": "antiferromagnetic", "kind_of_order_is_decided_in_this_method": false}, "notes_on_the_results": {"notes": ["The remaining notes are on the crystal's structure and ground state.", "Learned potentials relaxed some other structures of this formula and put them higher, and DFT didn't calculate them, so one may still be lower.", "The magnetic order is undecided, since the lowest states are too close to rank with confidence."]}, "run_times": {"this_property": ["Our DFT code, r²SCAN single point with Bader charges (28 atoms, 240 k-points, spin-polarised): 18 min on 16 vCPUs (AMD EPYC)."]}}